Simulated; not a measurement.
{"formula": "Cs2P2S6", "space_group": "Immm", "property": "effective masses", "method": {"name": "r²SCAN+rVV10 without spin–orbit coupling or phonons, as the bare bands' conductivity masses, averaged over each edge's carriers at 300 K", "program": "The DFT code and BoltzTraP2 26.3.1", "known_error": "In our tests against HSE06 with spin–orbit coupling, r²SCAN's mean masses were 8% off for the electrons of 12 semiconductors and 13% off for the holes of nine, which were mostly too light."}, "notes": ["A carrier's mass is the harmonic mean over directions.", "The distance to the next band is the least at one k-point, among the states within 0.1 eV of the edge.", "Coordinates of k are in the reciprocal axes of the conventional cell.", "The remaining notes are on the crystal's structure and ground state.", "The gap in r²SCAN+rVV10 is typically 20 to 30% too narrow, by our tests."], "values": {"electron_mass_mₑ": 1.3, "electron_masses_by_direction_mₑ": {"along c": 0.79, "along a": 1.1, "along b": 4.6}, "electron_density_of_states_mass_mₑ": 2.8, "effective_density_of_conduction_states_at_300_K_per_cm3": 1.2e+20, "conduction_bottom_at": "zone-boundary point k = (0, 0.5, 0.5)", "distance_to_the_next_conduction_band_eV": 0.65, "hole_mass_mₑ": 1.7, "hole_masses_by_direction_mₑ": {"along a": 0.84, "along c": 1.9, "along b": 9.1}, "hole_density_of_states_mass_mₑ": 3.8, "effective_density_of_valence_states_at_300_K_per_cm3": 1.9e+20, "valence_top_at": "near k = (0, 0, 0.32)", "distance_to_the_next_valence_band_eV": 0.12}, "structure": {"cell": {"a": 7.136, "b": 8.711, "c": 9.458}, "sites": [["Cs", "4g", 0, 0.2655, 0], ["P", "4i", 0, 0, 0.3429], ["S", "4h", 0, 0.1791, 0.5], ["S", "8m", 0.2377, 0, 0.2361]], "relaxed_in": "r²SCAN+rVV10", "starting_structure": "a calculated one from the Materials Project"}, "ground_state": {"method": "r²SCAN+rVV10", "program": "dft", "energy_above_hull_meV_per_atom": 0, "magnetic_order": "none"}, "run_times": {"this_property": ["r²SCAN+rVV10 single point with band energies, 2 runs (10 atoms, 32 k-points): 6 s (bands at 1 k-point) and 10 s (bands at 38 k-points) on 4 vCPUs (AMD EPYC).", "r²SCAN+rVV10 single point with band energies, 4 runs (10 atoms, 32 k-points): from 5 s (bands at 251 k-points) to 12 s (bands at 320 k-points) on 16 vCPUs (AMD EPYC), summing to 30 s.", "BoltzTraP2, band interpolation and Boltzmann transport (10 atoms, 4 bands, 443 irreducible k-points): 7 s on 4 vCPUs (AMD EPYC).", "Together these used 9.5 vCPU-minutes."]}}